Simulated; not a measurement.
{"series": "Rh on Pb's site in different crystals", "what_changes": "the host, in order of its band gap", "about": "These values are gathered from the members' own records, and the series may have further members that aren't given here. A pair of members is compared in the methods that have both. The methods disagree on it if two put it in opposite orders, each by more than any stated margin, and it's otherwise too close to tell if one is within that margin. Signs are counted likewise. A percentage is null where the mean size is within the margin. Agreement between methods doesn't show that they're right.", "quantities": [{"quantity": "formation energy from the elements at 0 K, with the Fermi level in mid-gap, in eV", "methods_and_checks": ["The guest comes from its element at 0 K, and any atom that it replaces returns to its own, so no compound limits their chemical potentials. The Fermi level is in the middle of HSE06's gap, and each method has its own lowest charge there. The elements have r²SCAN's structures and magnetic orders in each method, but for weak moments and moves worth under 0.05 eV, and any change that r²SCAN found in a larger supercell is added in each. Unless it's noted otherwise, the r²SCAN and rev-vdW-DF2 values are VASP's, shifted by our DFT code's difference from it on single points in r²SCAN. The HSE06 value comes from the same code and supercells as its levels, with no dispersion forces. The rev-vdW-DF2 value comes from single points in VASP on r²SCAN's structures and spins, at each charge within 0.5 eV of the lowest in r²SCAN. HSE06's and rev-vdW-DF2's formation energies haven't been checked against measurements."], "members": [{"member": "PbSe (Fm-3m)", "note": "HSE06 isn't given the part of the larger supercell's change that it has already gained.", "r²SCAN+rVV10": 2.08, "rev-vdW-DF2": 1.91}, {"member": "PbS (Fm-3m)", "note": "HSE06's value rests on elemental Rh, and a hybrid is poorly suited to a metal with partly filled d bands.", "r²SCAN+rVV10": 1.97, "HSE06": 1.27, "rev-vdW-DF2": 1.92}, {"member": "PbTiO3 (P4mm)", "note": "HSE06's value rests on elemental Rh, and a hybrid is poorly suited to a metal with partly filled d bands.", "r²SCAN": 2.6, "HSE06": 1.88, "rev-vdW-DF2": 2.58}, {"member": "Pb2ZrTiO6 (R3m)", "note": "HSE06's value rests on elemental Rh, and a hybrid is poorly suited to a metal with partly filled d bands.", "r²SCAN": 2.52, "HSE06": 1.76, "rev-vdW-DF2": 2.55}], "agreement": {"margin": 0.1, "all methods": {"on_each_member's_sign": {"agree": 4, "disagree": 0}, "on_each_pair's_order": {"agree": 2, "disagree": 0, "too_close_to_tell": 2}}, "HSE06 against rev-vdW-DF2": {"on_each_member's_sign": {"agree": 3, "disagree": 0}, "on_each_pair's_order": {"agree": 2, "disagree": 0, "too_close_to_tell": 1}, "mean_difference": -0.713, "mean_absolute_difference_as_percent_of_the_mean_size": 30.4, "mean_absolute_difference_in_changes_between_members_as_percent_of_their_mean_size": 21.2}, "r²SCAN+rVV10 against rev-vdW-DF2": {"on_each_member's_sign": {"agree": 2, "disagree": 0}, "on_each_pair's_order": {"agree": 0, "disagree": 0, "too_close_to_tell": 1}, "mean_difference": 0.11, "mean_absolute_difference_as_percent_of_the_mean_size": 5.7, "mean_absolute_difference_in_changes_between_members_as_percent_of_their_mean_size": null}, "r²SCAN against rev-vdW-DF2": {"on_each_member's_sign": {"agree": 2, "disagree": 0}, "on_each_pair's_order": {"agree": 0, "disagree": 0, "too_close_to_tell": 1}, "mean_difference": -0.005, "mean_absolute_difference_as_percent_of_the_mean_size": 1.0, "mean_absolute_difference_in_changes_between_members_as_percent_of_their_mean_size": null}}}, {"quantity": "the donor level, at which it stops being positive, in eV below the conduction-band bottom", "methods_and_checks": ["Each member is one guest atom in a supercell at one k-point, corrected for the cell's size, and usually by a larger cell in r²SCAN, which in narrow gaps has four. With VASP its structures were searched for in PBEsol and relaxed in r²SCAN, with rVV10 where that is named. The hybrids HSE06 and DD-RSH-CAM, in our DFT code, start mainly from those and from each other's, and r²SCAN's levels are set against HSE06's band edges, so the three aren't independent. Spin–orbit coupling is left out. Where an element has several sites, members may be on different ones. A value that isn't settled is left out, and the members' own records have further doubts. On 104 measured levels r²SCAN was 14% of the gap off on average, which passed our mark. It missed on 3d metals on a site and in Ge. On 105 measured levels HSE06 was 13% of the gap off on average, which passed our mark. It missed on 3d metals on a site, on interstitials and in Ge. On 98 measured levels DD-RSH-CAM was 16% of the gap off on average, which passed our mark. It missed on 3d metals on a site, on interstitials, in Ge, on single acceptors, on interstitial hydrogen and on 3d metals. The tests of the method as it's run here weren't blind: the calculation, and our rules for which values count, were refined after results on those cases had been seen, though nothing was fitted to them. In earlier blind tests against measurement, all three passed our mark on hydrogen and missed it on single donors, and r²SCAN passed it on 3d metals and missed it on single acceptors. A level in the gap is never negative, so the tally of signs says nothing here."], "members": [{"member": "PbS (Fm-3m)", "r²SCAN+rVV10": 0.2, "HSE06": 0.32, "DD-RSH-CAM": 0.37}, {"member": "PbTiO3 (P4mm)", "r²SCAN": 2.02, "HSE06": 2.28, "DD-RSH-CAM": 2.79}, {"member": "Pb2ZrTiO6 (R3m)", "r²SCAN": 2.38, "HSE06": 2.62, "DD-RSH-CAM": 3.07}], "agreement": {"margin": 0.05, "all methods": {"on_each_member's_sign": {"agree": 3, "disagree": 0}, "on_each_pair's_order": {"agree": 3, "disagree": 0}}, "DD-RSH-CAM against HSE06": {"on_each_member's_sign": {"agree": 3, "disagree": 0}, "on_each_pair's_order": {"agree": 3, "disagree": 0}, "mean_difference": 0.337, "mean_absolute_difference_as_percent_of_the_mean_size": 19.3, "mean_absolute_difference_in_changes_between_members_as_percent_of_their_mean_size": 20.0}, "r²SCAN against HSE06": {"on_each_member's_sign": {"agree": 2, "disagree": 0}, "on_each_pair's_order": {"agree": 1, "disagree": 0}, "mean_difference": -0.25, "mean_absolute_difference_as_percent_of_the_mean_size": 10.2, "mean_absolute_difference_in_changes_between_members_as_percent_of_their_mean_size": 5.9}}}, {"quantity": "the acceptor level, at which it turns negative, in eV above the valence-band top", "methods_and_checks": ["Each member is one guest atom in a supercell at one k-point, corrected for the cell's size, and usually by a larger cell in r²SCAN, which in narrow gaps has four. With VASP its structures were searched for in PBEsol and relaxed in r²SCAN, with rVV10 where that is named. The hybrids HSE06 and DD-RSH-CAM, in our DFT code, start mainly from those and from each other's, and r²SCAN's levels are set against HSE06's band edges, so the three aren't independent. Spin–orbit coupling is left out. Where an element has several sites, members may be on different ones. A value that isn't settled is left out, and the members' own records have further doubts. On 104 measured levels r²SCAN was 14% of the gap off on average, which passed our mark. It missed on 3d metals on a site and in Ge. On 105 measured levels HSE06 was 13% of the gap off on average, which passed our mark. It missed on 3d metals on a site, on interstitials and in Ge. On 98 measured levels DD-RSH-CAM was 16% of the gap off on average, which passed our mark. It missed on 3d metals on a site, on interstitials, in Ge, on single acceptors, on interstitial hydrogen and on 3d metals. The tests of the method as it's run here weren't blind: the calculation, and our rules for which values count, were refined after results on those cases had been seen, though nothing was fitted to them. In earlier blind tests against measurement, all three passed our mark on hydrogen and missed it on single donors, and r²SCAN passed it on 3d metals and missed it on single acceptors. A level in the gap is never negative, so the tally of signs says nothing here."], "members": [{"member": "PbS (Fm-3m)", "note": "It is (0/−2) in r²SCAN+rVV10 and HSE06.", "r²SCAN+rVV10": 0.71, "HSE06": 0.74, "DD-RSH-CAM": 0.53}, {"member": "PbTiO3 (P4mm)", "r²SCAN": 1.22, "HSE06": 1.43, "DD-RSH-CAM": 1.95}, {"member": "Pb2ZrTiO6 (R3m)", "r²SCAN": 1.73, "HSE06": 1.87, "DD-RSH-CAM": 2.36}], "agreement": {"margin": 0.05, "all methods": {"on_each_member's_sign": {"agree": 3, "disagree": 0}, "on_each_pair's_order": {"agree": 3, "disagree": 0}}, "DD-RSH-CAM against HSE06": {"on_each_member's_sign": {"agree": 3, "disagree": 0}, "on_each_pair's_order": {"agree": 3, "disagree": 0}, "mean_difference": 0.267, "mean_absolute_difference_as_percent_of_the_mean_size": 30.2, "mean_absolute_difference_in_changes_between_members_as_percent_of_their_mean_size": 64.6}, "r²SCAN against HSE06": {"on_each_member's_sign": {"agree": 2, "disagree": 0}, "on_each_pair's_order": {"agree": 1, "disagree": 0}, "mean_difference": -0.175, "mean_absolute_difference_as_percent_of_the_mean_size": 10.6, "mean_absolute_difference_in_changes_between_members_as_percent_of_their_mean_size": 15.9}}}]}